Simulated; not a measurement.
{"formula": "Mg7Bi", "space_group": "P-6m2", "property": "plasma frequency and Fermi velocity", "method": {"name": "r²SCAN", "program": "The DFT code and BoltzTraP2 26.3.1", "known_error": "In our tests on 28 metals, its plasma frequencies missed the measured ones by 13% in the median and were mostly too high, most of all in the magnets Fe and FeSn, at 1.7 and 2.6 times the measured."}, "notes": ["BoltzTraP2 interpolated the bands from 1440 irreducible k-points. The sums over the Fermi surface are at 300 K, without spin–orbit coupling. The plasma frequency is Drude's, unscreened. All electrons are taken to have one mean free path λ, which isn't calculated. Correlations that make electrons heavier are left out."], "values": {"plasma_frequency_eV": 5.2, "rms_fermi_velocity_1e5_m_per_s": 7.86, "resistivity_times_mean_free_path_1e-16_ohm_m2": 15.0, "lowest_plasma_frequency_eV": 4.63, "highest_plasma_frequency_eV": 6.2, "resistivity_times_mean_free_path_along_best_axis_1e-16_ohm_m2": 11.3, "resistivity_times_mean_free_path_along_worst_axis_1e-16_ohm_m2": 18.0}, "structure": {"cell": {"a": 6.429, "c": 5.224}, "sites": [["Mg", "1a", 0, 0, 0], ["Mg", "3j", 0.5053, 0.4947, 0], ["Mg", "3k", 0.8342, 0.1658, 0.5], ["Bi", "1d", "1/3", "2/3", 0.5]], "relaxed_in": "r²SCAN", "starting_structure": "a calculated one from the Materials Project"}, "ground_state": {"method": "r²SCAN", "program": "dft", "energy_above_hull_meV_per_atom": 67, "magnetic_order": "none"}, "notes_on_the_results": {"notes": ["The plasma frequency is 4.63 eV in the ab plane and 6.20 along c, with a root mean square of 5.20. On their own k-mesh, these sums have 0.39 states per eV and atom at the Fermi level.", "The resistivity times λ is 18.0 × 10⁻¹⁶ Ω m² in the ab plane and 11.3 along c, with a harmonic mean of 15.0."]}, "run_times": {"this_property": ["r²SCAN single point with band energies, 2 runs (8 atoms, 288 k-points): 20 s (bands at 40 k-points) and 24 s (bands at 98 k-points) on 4 vCPUs (AMD EPYC).", "r²SCAN single point with band energies, 7 runs (8 atoms, 288 k-points): from 5 s (bands at 240 k-points) to 64 s (bands at 1,440 k-points) on 16 vCPUs, summing to 2.5 min.", "BoltzTraP2, band interpolation and Boltzmann transport, 5 runs (8 atoms, 6 bands): from 11 s (40 irreducible k-points) to 20 s (1,440 irreducible k-points) on 4 vCPUs (AMD EPYC), summing to 78 s.", "Together these used 49 vCPU-minutes."]}}